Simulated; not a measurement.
{"subject": "Segregation of Ti in place of Al to the coincidence interface of NiAl(110) with two sheets of graphene", "series": ["Guests in place of Al at the coincidence interface of NiAl(110) with two sheets of graphene, in which the guest changes", "Ti in place of Al at the interfaces of NiAl (CsCl type), in which the other material or the faces that meet changes"], "method": "Plane-wave PAW r²SCAN+rVV10, at a cutoff of 480 eV, with no spin–orbit coupling, zero-point energy or entropy. The periodic cell has 188 sites and one guest for every 1.04 nm² of the interface, 8.6 Å from its images. Its size is fixed, and its second interface, whose atoms are held, is 13.7 Å away across the NiAl. The learned potential PET-MAD proposed forms at the interface from 73 starts. r²SCAN+rVV10 relaxed 8 of those forms, mostly the likeliest to be lowest. The perfect crystal, in a cell of 128 sites, was searched likewise. Throughout, the perfect crystal included, the guest replaces one Al atom. It may prefer another sort of site, which isn't compared here. A guest beside a vacancy wasn't tried, and a large one may lie lower there. Nor was it tried on the sites of the C or inside that, where it may lie lower. Relaxations ran to 0.015 eV/Å, looser than the program's default, on 5 k-points with a Gaussian smearing of 0.25 eV. Each energy is a single point on 29 k-points, at a smearing of 0.15 eV, with a search for lower electronic states, extrapolated to no smearing. In those the program solves a few k-points and interpolates to the rest, which isn't its default, and the search's trials take a coarser mesh. The other cells' meshes are about as dense. The other methods are such single points on r²SCAN+rVV10's lowest structures, scaled to their own volume of NiAl: rev-vdW-DF2 (390 eV, lengths × 1.0083) and RPBE+D4 (390 eV, lengths × 0.9979). Neighbours are an element's atoms up to 1.25 times as far as its nearest. A segregation energy is a form's energy less that of the guest's lowest form in the perfect crystal, so a negative one means that the interface binds it. Whether the guest would dissolve or precipitate isn't tested.", "known_errors": "In our tests on 6 cases at interfaces, twice the area moved the lowest segregation energy by 0.04 eV on average (8% of the mean size, and at most 0.11 eV), and the change in the work of separation by 0.07 eV on average (8% of the mean size, and at most 0.18 eV). Harder searches on other potentials found a form over 0.05 eV lower, in the bulk or at the interface, in none of 20 random cases, and on the faces in 4 of 20. None of those tests had a compound wire or SiO2. ", "lab_check": "Too few measurements could be compared to pass or fail our segregation energies at interfaces. Against the only one, a loosely measured enthalpy at Al's interface with Al₂O₃, r²SCAN bound the guest too weakly, by 57% of the measured size.", "clean_interface": {"method": "r²SCAN+rVV10", "surface_cells_of_wire_and_partner": [9, 20], "angle_between_their_shortest_lattice_vectors_deg": 30.0, "wire_strain_percent": 0, "partner_principal_strains_percent": [0.8, -1.2], "wire_thickness_A": 13.7, "partner_thickness_A": 7.0, "wire_atoms_in_a_full_layer": 18, "wire_atoms_added_at_the_interface": 0, "wires_outer_layers": [{"atoms": 18, "spacing_from_the_partners_first_layer_A": 3.64}], "pairs_across_the_interface": {"Al-C": {"shortest_A": 3.58}, "Ni-C": {"shortest_A": 3.73}}, "work_of_separation_J_m2": 0.39, "work_of_parting_one_layer_within_the_wire_J_m2": 4.08, "found_by": "learned potentials' searches over translations and the number of the wire's formula units, with the lowest forms relaxed in r²SCAN+rVV10. The orientation and termination were chosen, and the interface was kept sharp."}, "in_the_perfect_crystal": [{"form": "in place of Al", "r²SCAN+rVV10": {"site_without_the_guest": {"neighbours": "8 Ni at a mean 2.47 Å and 6 Al at a mean 2.86 Å", "Voronoi_volume_A3": 11.7}, "guest_to_neighbours_A": {"Ni": [2.48, 2.48, 2.48, 2.48, 2.48, 2.48, 2.48, 2.48], "Al": [2.88, 2.88, 2.88, 2.88, 2.88, 2.88]}, "guest_Voronoi_volume_A3": 11.8, "largest_move_of_the_host_A": 0.02, "guest_Bader_charge_e": 1.41}}], "at_the_interface": [{"form": "in place of Al, 3.8 Å from the plane", "such_places_per_nm2": 1.92, "r²SCAN+rVV10": {"site_without_the_guest": {"neighbours": "8 Ni at a mean 2.45 Å and 6 Al at a mean 2.88 Å", "Voronoi_volume_A3": 11.5}, "guest_to_neighbours_A": {"Ni": [2.38, 2.38, 2.49, 2.49, 2.49, 2.49, 2.52, 2.52], "Al": [2.87, 2.88, 2.89, 2.89, 2.92, 2.92]}, "guest_Voronoi_volume_A3": 11.7, "largest_move_of_the_host_A": 0.05, "guest_Bader_charge_e": 1.4, "segregation_energy_eV": -0.18}}, {"form": "in place of Al, 3.8 Å from the plane (the tightest site)", "such_places_per_nm2": 1.92, "r²SCAN+rVV10": {"site_without_the_guest": {"neighbours": "8 Ni at a mean 2.45 Å and 6 Al at a mean 2.88 Å", "Voronoi_volume_A3": 11.5}, "guest_to_neighbours_A": {"Ni": [2.38, 2.38, 2.49, 2.49, 2.49, 2.49, 2.52, 2.52], "Al": [2.87, 2.88, 2.89, 2.89, 2.92, 2.92]}, "guest_Voronoi_volume_A3": 11.7, "largest_move_of_the_host_A": 0.06, "guest_Bader_charge_e": 1.4, "segregation_energy_eV": -0.18}}, {"form": "in place of Al, 3.8 Å from the plane", "such_places_per_nm2": 0.96, "r²SCAN+rVV10": {"site_without_the_guest": {"neighbours": "8 Ni at a mean 2.45 Å and 6 Al at a mean 2.88 Å", "Voronoi_volume_A3": 11.5}, "guest_to_neighbours_A": {"Ni": [2.38, 2.38, 2.49, 2.49, 2.49, 2.49, 2.52, 2.52], "Al": [2.88, 2.88, 2.89, 2.89, 2.92, 2.92]}, "guest_Voronoi_volume_A3": 11.7, "largest_move_of_the_host_A": 0.08, "guest_Bader_charge_e": 1.41, "segregation_energy_eV": -0.18}}, {"form": "in place of Al, 3.8 Å from the plane", "such_places_per_nm2": 0.96, "r²SCAN+rVV10": {"site_without_the_guest": {"neighbours": "8 Ni at a mean 2.45 Å and 6 Al at a mean 2.88 Å", "Voronoi_volume_A3": 11.5}, "guest_to_neighbours_A": {"Ni": [2.38, 2.38, 2.49, 2.49, 2.49, 2.49, 2.52, 2.52], "Al": [2.87, 2.88, 2.89, 2.89, 2.92, 2.92]}, "guest_Voronoi_volume_A3": 11.7, "largest_move_of_the_host_A": 0.07, "guest_Bader_charge_e": 1.4, "segregation_energy_eV": -0.18}}, {"form": "in place of Al, 3.8 Å from the plane", "such_places_per_nm2": 0.96, "r²SCAN+rVV10": {"site_without_the_guest": {"neighbours": "8 Ni at a mean 2.45 Å and 6 Al at a mean 2.88 Å", "Voronoi_volume_A3": 11.5}, "guest_to_neighbours_A": {"Ni": [2.38, 2.38, 2.49, 2.49, 2.49, 2.49, 2.52, 2.52], "Al": [2.88, 2.88, 2.89, 2.89, 2.92, 2.92]}, "guest_Voronoi_volume_A3": 11.7, "largest_move_of_the_host_A": 0.05, "guest_Bader_charge_e": 1.4, "segregation_energy_eV": -0.18}}, {"form": "in place of Al, 3.8 Å from the plane", "such_places_per_nm2": 1.92, "r²SCAN+rVV10": {"site_without_the_guest": {"neighbours": "8 Ni at a mean 2.45 Å and 6 Al at a mean 2.88 Å", "Voronoi_volume_A3": 11.5}, "guest_to_neighbours_A": {"Ni": [2.38, 2.38, 2.49, 2.49, 2.49, 2.49, 2.52, 2.52], "Al": [2.87, 2.88, 2.89, 2.89, 2.92, 2.92]}, "guest_Voronoi_volume_A3": 11.7, "largest_move_of_the_host_A": 0.06, "guest_Bader_charge_e": 1.4, "segregation_energy_eV": -0.18}}, {"form": "in place of Al, 1.7 Å from the plane (the roomiest site)", "such_places_per_nm2": 1.92, "r²SCAN+rVV10": {"site_without_the_guest": {"neighbours": "6 Ni at a mean 2.51 Å and 4 Al at a mean 2.88 Å", "Voronoi_volume_A3": 16.6}, "guest_to_neighbours_A": {"Ni": [2.51, 2.51, 2.51, 2.51, 2.58, 2.58], "Al": [2.88, 2.88, 3.0, 3.0], "C": [3.38, 3.54, 3.72, 3.79, 3.99, 4.07, 4.15]}, "guest_Voronoi_volume_A3": 16.8, "largest_move_of_the_host_A": 0.1, "guest_Bader_charge_e": 1.36, "segregation_energy_eV": 0.04}}], "lowest_form": {"segregation_energy_eV": {"r²SCAN+rVV10": -0.18, "rev-vdW-DF2": -0.17, "RPBE+D4": -0.23}, "agreement": "The methods agree on the sign. In r²SCAN+rVV10, rev-vdW-DF2 and RPBE+D4 the interface binds the guest. They span 0.06 eV, or 26% of the largest."}, "cohesion": {"method": "The cell is parted between its two materials by 13 Å of vacuum, with a dipole correction, and relaxed. The change in the work of separation is the guest's energy on the faces less that in its lowest form at the interface (Rice and Wang's measure), so a positive one strengthens it and a negative one embrittles it. This is ideal brittle parting, with no plasticity, and it matters only as far as the guest gathers there. r²SCAN+rVV10 relaxed 2 of the potential's forms on the faces. The two materials stay joined at the cell's second interface.", "lab_check": "This sort missed its lab check, of the sign of a guest's effect on adhesion. With the guest in the lowest form that counted on either face, r²SCAN (in some cases r²SCAN+rVV10) had the right sign in 12 of 13 cases where it lowers a measured adhesion, and in 6 of 11 where it raises one (3 of 11 before we found values on oxides' faces unsound, and stopped counting them). With the guest kept on the wire's face those were 9 of 13 and 9 of 11. Most of the measurements are loose, and a bare face can be far more reactive than a real one.", "with_the_guest_on_the_face_of_the_wire": {"form": "in place of Al, 2.0 Å beneath the outermost plane of the face of NiAl", "r²SCAN+rVV10": {"site_without_the_guest": {"neighbours": "8 Ni at a mean 2.45 Å and 6 Al at a mean 2.88 Å", "Voronoi_volume_A3": 11.5}, "guest_to_neighbours_A": {"Ni": [2.37, 2.37, 2.49, 2.49, 2.49, 2.49, 2.52, 2.52], "Al": [2.88, 2.88, 2.9, 2.9, 2.92, 2.92]}, "guest_Voronoi_volume_A3": 11.7, "largest_move_of_the_host_A": 0.13, "guest_Bader_charge_e": 1.4, "change_in_work_function_eV": 0.0, "segregation_energy_eV": -0.17}, "change_in_work_of_separation_eV_per_guest": {"r²SCAN+rVV10": 0.01, "rev-vdW-DF2": 0.0, "RPBE+D4": 0.02}, "at_this_coverage": {"r²SCAN+rVV10": {"J_m2": 0.0, "percent_of_the_clean_work": 0.4}}, "agreement": "In r²SCAN+rVV10, rev-vdW-DF2 and RPBE+D4 the value is within 0.05 eV of zero."}, "with_the_guest_on_the_face_of_the_other_material": "No form there counted, so there's no value, though that parting may be the easier one."}, "structure": {"about": "The lowest form at the interface, relaxed in r²SCAN+rVV10, in Å, from the guest outwards. The interface is normal to z.", "cell": [[8.573, 0.0, 0.0], [0.0, 12.123, 0.0], [-4.121, 0.0, 20.717]], "atoms": "Ti 0.00 0.00 0.00; Ni 1.44 0.00 1.89; Ni -1.44 0.00 1.89; Ni -1.44 -2.03 -0.09; Ni 1.44 -2.03 -0.09; Ni -1.44 2.03 -0.09; Ni 1.44 2.03 -0.09; Ni -1.43 0.00 -2.08; Ni 1.43 0.00 -2.08; Al -2.87 0.00 -0.06; Al 2.88 0.00 -0.06; Al 0.00 2.06 2.03; Al 0.00 -2.06 2.04; Al 0.00 -2.02 -2.10; Al 0.00 2.02 -2.10; Al 0.00 -4.04 -0.08; Al 0.00 4.04 -0.08; Al 2.86 2.03 2.03; Al -2.86 -2.03 2.02; Al 2.86 -2.03 2.03; Al -2.86 2.03 2.03; Al -2.86 -2.02 -2.10; Al 2.86 -2.02 -2.10; Al -2.86 2.02 -2.10; Al 2.86 2.02 -2.10; Al 0.00 0.00 -4.11; Ni -4.28 0.00 1.87; Ni -1.44 4.05 1.84; Ni -1.43 -4.05 1.84; Ni 1.44 -4.05 1.84; Ni 1.44 4.06 1.84; Ni 4.29 -2.03 -0.09; Ni 4.29 2.03 -0.09; Ni 4.29 0.00 -2.10; Ni -1.43 -4.05 -2.10; Ni 1.43 -4.05 -2.10; Ni -1.43 4.05 -2.10; Ni 1.43 4.05 -2.10; Ni -1.43 -2.02 -4.14; Ni -1.43 2.02 -4.14; Ni 1.43 -2.02 -4.14; Ni 1.43 2.02 -4.14; Al -2.86 -4.05 -0.07; Al 2.86 -4.05 -0.08; Al -2.86 4.05 -0.08; Al 2.86 4.05 -0.08; Al -2.86 0.00 -4.12; Al 2.86 0.00 -4.12; C 0.63 -0.40 5.58; C -0.09 0.81 5.58; Al 0.00 -4.04 -4.12; Al 0.00 4.04 -4.12; C -0.09 -1.62 5.58; C -1.51 0.81 5.58; C 2.06 -0.40 5.58; C 0.63 2.02 5.58; C -1.51 -1.62 5.58; C -2.23 -0.40 5.58; Ni -4.28 4.04 1.84; Ni -4.29 -4.04 1.84; Ni -1.43 -6.06 -0.10; Ni 1.43 -6.06 -0.09; Ni 4.29 -4.04 -2.09; Ni 4.29 4.04 -2.09; C 2.06 2.02 5.58; C 2.77 0.81 5.58; C 0.63 -2.83 5.58; Ni 4.29 -2.02 -4.14; Ni 4.29 2.02 -4.14; Ni -1.43 0.00 -6.13; Ni 1.43 0.00 -6.13; C -2.23 2.02 5.58; Al 0.00 6.06 2.03; Al 0.00 -6.06 -2.11; C 2.77 -1.62 5.58; Al -2.86 -4.04 -4.12; Al 2.86 -4.04 -4.12; Al -2.86 4.04 -4.12; Al 2.86 4.04 -4.12; C -0.09 3.23 5.58; Al 0.00 2.02 -6.15; Al 0.00 -2.02 -6.15; C 2.06 -2.83 5.58; C -1.51 3.23 5.58; C -2.23 -2.83 5.57; C -3.66 -0.40 5.58; C -0.09 -4.04 5.58; C -3.66 2.02 5.58; Al -2.86 -6.06 2.02; Al 2.87 6.06 2.02; C 2.77 3.23 5.58; Al -2.86 -6.06 -2.11; Al 2.86 -6.06 -2.11; C -1.51 -4.04 5.57; Al -2.86 -2.02 -6.15; Al 2.86 -2.02 -6.15; Al 2.86 2.02 -6.15; Al -2.86 2.02 -6.15; C -4.37 0.81 5.58; C 0.63 4.44 5.58; C -3.66 -2.83 5.57; C -4.37 -1.62 5.58; C 2.06 4.44 5.58; Ni 4.29 -6.06 -0.10; C 2.77 -4.04 5.58; C -2.23 4.45 5.58; Ni -1.43 -6.06 -4.14; Ni 1.43 -6.06 -4.14; Ni 4.29 0.00 -6.13; Ni -1.43 -4.04 -6.13; Ni 1.43 -4.04 -6.13; Ni -1.43 4.04 -6.13; Ni 1.43 4.04 -6.13; C 0.63 -5.25 5.58; C -4.37 3.23 5.58; C 2.06 -5.25 5.57; C -0.09 5.66 5.57; C -2.23 -5.25 5.57; C -3.65 4.45 5.57; C -1.51 5.66 5.57; C -4.37 -4.04 5.57; Al 0.00 0.00 -8.25; C 2.77 5.66 5.57; Ni 1.43 2.02 -8.07; Ni 1.43 -2.02 -8.07; Ni -1.43 2.02 -8.07; Ni -1.43 -2.02 -8.07; C -3.66 -5.25 5.57; Ni 4.29 -6.06 -4.14; Ni 4.29 -4.04 -6.13; Ni 4.29 4.04 -6.13; Al 0.00 -6.06 -6.15; Al 2.86 0.00 -8.25; C 0.66 -0.40 8.92; C -0.77 -0.40 8.92; C 1.37 0.81 8.92; C -4.37 5.66 5.57; C -1.49 0.81 8.92; Al -2.86 -6.06 -6.15; Al 2.86 -6.06 -6.15; C 1.37 -1.61 8.91; C 0.65 2.02 8.92; C -0.77 2.02 8.92; Al 0.00 -4.04 -8.24; C -1.49 -1.61 8.91; Al 0.00 4.04 -8.25; Ni 4.29 -2.02 -8.07; Ni 4.29 2.02 -8.07; C 0.66 -2.83 8.91; C -0.77 -2.83 8.91; C -2.91 0.81 8.92; C -2.91 -1.61 8.92; C 1.37 3.23 8.92; C -1.49 3.23 8.92; Al 2.86 -4.04 -8.25; Al 2.86 4.04 -8.25; C -3.63 -0.40 8.92; C -3.63 2.02 8.92; C 1.37 -4.04 8.92; C -1.49 -4.04 8.91; C -2.91 3.23 8.92; C 0.66 4.45 8.92; C -0.77 4.45 8.92; Al 5.72 0.00 -8.24; C -3.63 -2.83 8.91; Ni 1.43 -6.06 -8.07; Ni -1.43 -6.06 -8.07; C -2.91 -4.04 8.91; C -5.06 -0.40 8.92; C 0.66 -5.25 8.91; C -0.77 -5.25 8.91; C -5.06 2.02 8.92; C -3.63 4.45 8.92; C -5.06 -2.83 8.92; C 1.37 5.66 8.91; C -5.77 0.81 8.92; C -1.49 5.66 8.91; C -5.77 -1.61 8.92; Al 5.72 4.04 -8.24; Al 5.72 -4.04 -8.25; C -2.91 5.66 8.92; Ni 4.29 -6.06 -8.07; C -3.63 -5.25 8.91; C -5.77 3.23 8.92; C -5.06 4.45 8.92; C -5.77 -4.04 8.92; C -5.06 -5.25 8.92; C -5.77 5.66 8.92"}, "run_times": ["r²SCAN+rVV10 stresses of the perfect crystal, for its lattice, in the DFT code (2 atoms): 11 s on 16 vCPUs (AMD EPYC).", "relaxations with the learned potential PET-MAD, which propose the guest's sites, 3 runs (128 to 188 atoms): 74 to 424 s each on 16 vCPUs (AMD EPYC).", "r²SCAN+rVV10 relaxation, 17 runs (128 to 188 atoms): 196 to 2,834 s each on 8 vCPUs (AMD EPYC, AMD EPYC 9755, Intel Xeon).", "r²SCAN+rVV10 single point, with a search for lower electronic states, in the DFT code, 11 runs (128 to 188 atoms): 189 to 3,649 s each on 16 vCPUs (AMD EPYC, Intel Xeon).", "rev-vdW-DF2 stresses of the perfect crystal, for its lattice, in the DFT code (2 atoms): 11 s on 16 vCPUs (AMD EPYC).", "rev-vdW-DF2 single point, with a search for lower electronic states, in the DFT code, 3 runs (128 to 188 atoms): 89 to 321 s each on 16 vCPUs (AMD EPYC, Intel Xeon).", "RPBE+D4 stresses of the perfect crystal, for its lattice, in the DFT code (2 atoms): 8 s on 16 vCPUs (AMD EPYC).", "RPBE+D4 single point, with a search for lower electronic states, in the DFT code, 3 runs (128 to 188 atoms): 98 to 364 s each on 16 vCPUs (AMD EPYC).", "rev-vdW-DF2 single point, with a search for lower electronic states, in the DFT code, 2 runs (188 atoms): 20 to 24 s each on one H200.", "RPBE+D4 single point, with a search for lower electronic states, in the DFT code, 2 runs (188 atoms): 18 to 23 s each on one H200.", "r²SCAN+rVV10 single point, with a search for lower electronic states, in the DFT code (188 atoms): 57 s on one H200.", "rev-vdW-DF2 single point, with a search for lower electronic states, in the DFT code (188 atoms): 29 s on one H100.", "RPBE+D4 single point, with a search for lower electronic states, in the DFT code (188 atoms): 26 s on one H100."]}